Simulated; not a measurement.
{"formula": "CsAg2CeCl6", "space_group": "R-3", "property": "band gap", "method": {"name": "HSE06, without phonons or spin–orbit coupling", "program": "dft", "known_error": "We have no test on such magnets, and in our tests on 44 magnetic insulators of 3d metals HSE06 missed the measured gap by 0.7 eV on average."}, "notes": ["Coordinates of k are in the reciprocal axes of the conventional cell.", "The remaining notes are on the crystal's structure and ground state.", "r²SCAN+U can choose the wrong magnetic order, or give one to a crystal that really has none."], "caution": "The crystal's structure or ground state is in some doubt; see the notes after the results.", "values": {"band_gap_eV": 4.52, "gap_type": "direct", "valence_top_at": "Γ", "conduction_bottom_at": "Γ", "least_direct_gap_eV": 4.52, "sizes_of_the_largest_moments_within_atomic_spheres_μB": {"Ce": 0.98}}, "structure": {"cell": {"a": 6.907, "c": 25.223}, "sites": [["Cs", "3a", 0, 0, 0], ["Ag", "6c", 0, 0, 0.1694], ["Ce", "3b", 0, 0, 0.5], ["Cl", "18f", -0.0021, 0.3319, 0.4382]], "relaxed_in": "r²SCAN+U (U = 1 eV on Ce)", "starting_structure": "a calculated one from the Alexandria database"}, "ground_state": {"method": "r²SCAN+U", "program": "dft", "energy_above_hull_meV_per_atom": 32, "band_gap_eV": 2.18, "magnetic_order": "ferromagnetic", "kind_of_order_is_decided_in_this_method": false}, "notes_on_the_results": {"notes": ["Both edges belong to the majority spin.", "The valence bands are as high at the zone-boundary point k = (0.5, 0, 0.5), to within 0.01 eV.", "The remaining notes are on the crystal's structure and ground state.", "The crystal's relaxation moved far from the starting structure.", "The magnetic order is undecided, since the lowest states are too close to rank with confidence."]}, "run_times": {"this_property": ["HSE06 single point with band energies (10 atoms, 25 k-points, bands at 4 k-points, spin-polarised): 3.5 min on 16 vCPUs (Intel Xeon)."]}}